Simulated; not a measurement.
{"formula": "K2S", "space_group": "Fm-3m", "property": "a structure, formation energy and energy above competing phases from up to four learned potentials", "method": {"name": "a look by learned potentials, starting from the crystal as relaxed in r²SCAN+rVV10", "program": "UPET 0.3.1; MACE 0.3.16; ASE 3.30", "run_in": "the learned potential PET-MAD", "as_run": ["Learned potentials relaxed the crystal again, with its symmetry kept, so the structure and all values here come from their relaxations and not from DFT's. They give no moments and no gap. This is PET-MAD's structure."], "in_general": "Up to four learned potentials, and not DFT, relax the crystal, its elements and its likeliest competing phases: PET-MAD 1.6 and PET-OMATPES, which learned r²SCAN, and PET-OMat and MACE-MPA-0, which learned PBE. The first that suits it gives the values. None has dispersion or tells magnetic orders apart. For nine in ten dense, nonmagnetic crystals, volume was within 1% of r²SCAN's, and energy above competing phases within 25 meV per atom. ASE relaxes each structure, and our own scripts compare their energies. A gas is taken as a solid, with a fixed correction to r²SCAN's gas in the potentials that learned that functional."}, "notes": ["potential | learned from | space group | volume (Å³ per atom) | formation energy (eV per atom) | height above the lowest mixture (meV per atom) | height above the formula's lowest other listed structure (meV per atom)", "Fixed settings of the potentials' relaxations of a crystal and its competing phases, unless a run says otherwise: BFGS moves the atoms and the cell together, in steps of up to 0.15 Å, until the forces are under 0.003 eV/Å or ten energies in a row lie within 0.04 meV per atom. It stops after 300 steps, or fewer in a cell of over 20 atoms, and has then settled only if its energy moved by under 2 meV per atom in the last fifth of those steps."], "values": {"volume_in_a_learned_potential_at_its_own_relaxed_structure_in_Å³_per_atom": 33.58, "formation_energy_in_a_learned_potential_at_its_own_relaxed_structures_in_eV_per_atom": -1.283, "energy_above_competing_phases_in_a_learned_potential_at_its_own_relaxed_structures_in_meV_per_atom": -191}, "structure": {"cell": {"a": 7.358}, "sites": [["K", "8c", 0.25, 0.25, 0.25], ["S", "4a", 0, 0, 0]], "relaxed_in": "r²SCAN+rVV10", "starting_structure": "a measured one from the Crystallography Open Database"}, "notes_on_the_results": {"notes": ["Learned potentials relaxed the crystal again, with its symmetry kept, so the structure and all values here come from their relaxations and not from DFT's. They give no moments and no gap. This is PET-MAD's structure.", "Relaxed K₂S: space group Fm-3m, 3 atoms in the primitive cell, 33.58 Å³ per atom, 1.82 g/cm³", "{\"group\": \"Fm-3m\", \"cell\": {\"a\": 7.386}, \"sites\": [[\"K\", \"8c\", 0.25, 0.25, 0.25], [\"S\", \"4a\", 0, 0, 0]]}", "Neighbours: K has 4 S at 3.20 Å [KS₄ tetrahedron]. S has 8 K at 3.20 Å [SK₈ cube]. The shortest K–K distance is 3.69 Å.", "PET-MAD | r²SCAN | Fm-3m | 33.58 | −1.283 | −191 | −18", "PET-OMATPES | r²SCAN | Fm-3m | 33.98 | −1.315 | −200 | −20", "PET-OMat | PBE | Fm-3m | 34.74 | −1.062 | −183 | −30", "MACE-MPA-0 | PBE | Fm-3m | 34.91 | −1.058 | −161 | −25", "Each potential's energies are on its own scale. It relaxed the elements too, and the listed phases that were likeliest to compete: one compound of another formula and one other structure of this formula. In PET-MAD the energy above these competing phases is −191 meV per atom, which is the height above the mixture.", "In each potential, the lowest mixture is 89% K₅S₃ (structure by analogy, space group I4/m) and 11% elemental K (space group Im-3m), by atoms. In each potential, the formula's lowest other listed structure is K₂S (structure by analogy, space group Pnma).", "Relaxing the crystal took 2 steps in PET-MAD, 2 steps in PET-OMATPES (from PET-MAD's result), 3 steps in PET-OMat and 3 steps in MACE-MPA-0."]}, "run_times": {"this_calculation": ["The learned potentials MACE-MPA-0, PET-MAD, PET-OMat and PET-OMATPES, relaxation in each, 7 runs: from 18 s (3 atoms) to 1.9 min (32 atoms) on 4 vCPUs, summing to 4.7 min."]}}